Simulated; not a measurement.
{"formula": "Cs2PbThS4", "space_group": "P2/m", "property": "refractive index and optical absorption", "method": {"name": "r²SCAN+rVV10 by independent particles, moved to HSE06's gap, without excitons, local fields, phonons or spin–orbit coupling", "program": "dft", "known_error": "In our tests on 54 crystals with direct gaps over 1.2 eV, it missed the refractive index measured below the gap by 3% on average, while Abbe numbers were about a quarter too high, and absorption near the edge was often only half the measured."}, "notes": ["If p, d or f levels of Pb form a band edge, spin–orbit coupling mixes them, which can brighten a weak or forbidden transition, though not one that parity forbids, and can shrink the spread between polarisations.", "The onsets share the error of HSE06's gap. In our tests on 150 semiconductors to which it gave 1 to 4 eV, HSE06 missed the measured gap by 0.3 eV on average, and was up to about 1 eV too narrow in ionic ones.", "Coordinates of k are in the reciprocal axes of the conventional cell."], "caution": "Some of these results are doubtful; see the notes after them.", "values": {"refractive_index_at_long_wavelengths": 2.33, "electronic_permittivity": 5.42, "refractive_index_at_589_nm": 2.47, "refractive_index_at_589_nm_by_polarisation": {"perpendicular to the ab plane": 2.34, "along b": 2.51, "along a": 2.56}, "birefringence_at_long_wavelengths": 0.162, "birefringence_at_589_nm": 0.215, "abbe_number": null, "onset_of_direct_absorption_at_1_per_μm_eV": 3.33, "onset_above_band_gap_eV": 0.92, "onset_of_direct_absorption_at_10_per_μm_eV": 3.65, "direct_absorption_at_589_nm_per_μm": 0, "efficiency_of_an_ideal_solar_cell_0.5_μm_thick_by_direct_absorption_percent": 2.2}, "structure": {"cell": {"a": 7.428, "b": 4.267, "c": 8.355, "beta": 106.88}, "sites": [["Cs", "1a", 0, 0, 0], ["Cs", "1e", 0.5, 0.5, 0], ["Pb", "1f", 0, 0.5, 0.5], ["Th", "1g", 0.5, 0, 0.5], ["S", "2m", 0.253, 0, 0.6912], ["S", "2n", 0.287, 0.5, 0.312]], "relaxed_in": "r²SCAN+rVV10", "starting_structure": "a calculated one from the Alexandria database"}, "ground_state": {"method": "r²SCAN+rVV10", "program": "dft", "energy_above_hull_meV_per_atom": 0, "magnetic_order": "none"}, "notes_on_the_results": {"notes": ["Every transition is moved up by 0.41 eV, which makes the least direct gap 2.76 eV, as in HSE06. The band gap in HSE06 is 2.41 eV, and without phonons nothing is absorbed between the two.", "The transition across r²SCAN+rVV10's least direct gap, at the zone-boundary point k = (0.5, 0, −0.5), is forbidden or nearly so: its Kane energy 2|p|²/m is under 0.01 eV. The first transition at that point whose mean Kane energy is 1 eV or more lies 1.21 eV higher.", "Direct absorption that is under 1 per μm, but can still matter in a thick piece, begins at the least direct gap of 2.76 eV.", "Some polarisation reaches 1 per μm at 3.31 eV, and at 3.57 eV all of them do, a spread of 0.26 eV. The first polarisation lies along b and the last at 3° from c, 90° apart.", "Up to 10 eV, the mean ε₂, smoothed by 0.1 eV, has peaks of 8.9 at 5.2 eV and 5.2 at 7.5 eV.", "The mean index rises by 0.1232 from 656 to 486 nm, for an Abbe number of 11.9, which doesn't count, since with phonons the crystal would absorb some of that light across its indirect gap.", "Sunlight (AM1.5G) offers 7.4 mA/cm² above the band gap of 2.41 eV, of which a film 500 nm thick on a mirror, with no reflection at its front, absorbs 1.1 by direct transitions. With only the radiative loss of a perfect absorber with that gap, a film's efficiency would be 2.2%. With so indirect a gap a real film also absorbs with a phonon's help, as silicon does, and could be far more efficient.", "The remaining notes are on the crystal's structure and ground state.", "Spin–orbit coupling narrows the gap in r²SCAN+rVV10 little, if at all. In our tests on such compounds of Pb, Bi or Po, that gap was typically 20 to 30% narrower than HSE06's, which may itself be too wide."]}, "run_times": {"this_property": ["HSE06 single point with band energies (8 atoms, 48 k-points, bands at 5 k-points): 18 s on 16 vCPUs (Intel Xeon).", "r²SCAN+rVV10 single point with independent-particle optics (8 atoms, 72 k-points, 36-point k-mesh for the optics, 91 bands, k·p interpolation between the k-points): 43 s on 4 vCPUs (Intel Xeon).", "r²SCAN+rVV10 single point with independent-particle optics (8 atoms, 72 k-points, 1 k-point for the optics, 28 empty bands): 24 s on 4 vCPUs (Intel Xeon).", "Together these used 9.3 vCPU-minutes."]}}